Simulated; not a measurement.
{"formula": "LiCaAlF6", "space_group": "P-31c", "property": "the elastic constants, and the bulk, shear and Young's moduli", "method": {"name": "small strains, starting from the crystal as relaxed in RPBE", "program": "our DFT code", "run_in": "RPBE", "as_run": ["Our DFT code strained the relaxed crystal, in RPBE."], "in_general": "The cell is strained slightly along each independent direction, its atoms are relaxed, and the elastic constants are read from the stresses, in the ground state's own method and magnetic order. The moduli are Hill's means for a dense polycrystal at 0 K. They say how a perfect crystal gives at first, and nothing of when it yields or breaks. Our DFT code, VASP or ABINIT gives the forces and stresses, and our own scripts fit the constants to them. Outside our DFT code they also relax the atoms, and they correct VASP's stress for its cutoff."}, "notes": ["Our DFT code strained the relaxed crystal, in RPBE."], "values": {"bulk_modulus_in_GPa": 58, "shear_modulus_in_GPa": 32, "Young's_modulus_in_GPa": 82}, "structure": {"cell": {"a": 5.172, "c": 9.905}, "sites": [["Li", "2c", "1/3", "2/3", 0.25], ["Ca", "2b", 0, 0, 0], ["Al", "2d", "2/3", "1/3", 0.25], ["F", "12i", 0.0345, 0.3771, 0.6438]], "relaxed_in": "RPBE", "starting_structure": "a measured one from the Crystallography Open Database"}, "notes_on_the_results": {"notes": ["Elastic constants in GPa (atoms relaxed under strains of about 1%, x along a and y in the plane of a and b): C₁₁ = 100, C₁₂ = 34.7, C₁₃ = 39.3, C₃₃ = 94.2, C₄₄ = 39.0, C₁₅ = 12.4.", "A polycrystal, by Hill's mean: bulk modulus 58.0 GPa, shear modulus 32.4 GPa, Young's modulus 82.0 GPa, Poisson's ratio 0.26."]}, "run_times": {"this_calculation": ["Our DFT code, RPBE relaxation in a fixed cell for the elastic constants, 4 runs (18 atoms, 108 k-points): from 7 s to 18 s (both of those: 6 steps) on 16 vCPUs, summing to 43 s.", "Our DFT code, RPBE relaxation in a fixed cell for the elastic constants (18 atoms, 108 k-points, 1 step): 8 s on 4 vCPUs (Intel Xeon).", "Together these used 12 vCPU-minutes."]}}